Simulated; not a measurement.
{"formula": "C13H19N3S2", "space_group": "P-1", "property": "orbital make-up of the electronic states", "method": {"name": "r²SCAN+rVV10, with Löwdin's projections of the states", "program": "our DFT code", "known_error": "In our tests on 61 crystals, our DFT code and VASP agreed within 0.05 eV on a centre and 1 point on a share nine times in ten, but another choice of orbitals often changes a share by 10 to 60% of itself, and typically moves a centre by 0.1 eV, or by 0.3 for an early metal's d and 0.7 for a metal's p."}, "notes": ["Our DFT code projects the states on free atoms' orbitals, made orthogonal by Löwdin's method, and our own script averages over energy, so counts and shares are approximate.", "A shell's centre is the mean energy of the middle 80% of its filled states, over all its element's atoms, and its marks are the means around their 10% and 90% points. Its count includes its share of the bonds, so a formally empty shell has one too.", "Energies are from the valence-band top, and states are counted down to −12 eV. A shell may have gaps between its marks, so its centre is a mean and needn't be a level. Weight in a distant band can pull a mark far out, and the centre too.", "The shares of the highest filled and the lowest empty state are means over any states that are degenerate with them. Those within 0.3 eV can differ, since a flatter band nearby can outweigh that state.", "The rest of the states lies in shells that aren't named, such as most elements' outer s, or in no orbital, as between the atoms.", "The remaining notes are on the crystal's structure and ground state.", "In a crystal of molecules, the gap in r²SCAN+rVV10 was typically 35 to 45% narrower than by G₀W₀ in our tests."], "caution": "Some of these results are doubtful; see the notes after them.", "values": {"filled_shells": {"C 2p": {"electrons_per_atom": 2.8, "centre_eV": -5.65, "lower_mark_eV": -9.2, "upper_mark_eV": -2.5}, "H 1s": {"electrons_per_atom": 0.6, "centre_eV": -5.99, "lower_mark_eV": -10.0, "upper_mark_eV": -3.6}, "N 2p": {"electrons_per_atom": 3.2, "centre_eV": -5.6, "lower_mark_eV": -10.4, "upper_mark_eV": -0.8}, "S 3p": {"electrons_per_atom": 4.1, "centre_eV": -2.84, "lower_mark_eV": -6.7, "upper_mark_eV": -1.0}}, "shares_within_0.3_eV_of_the_valence_band_top_percent": {"C 2p": 44, "N 2p": 42, "S 3p": 10, "H 1s": 3, "the rest": 2}, "shares_within_0.3_eV_of_the_conduction_band_bottom_percent": {"C 2p": 62, "N 2p": 17, "S 3p": 14, "H 1s": 2, "the rest": 5}, "shares_of_the_highest_filled_state_percent": {"C 2p": 43, "N 2p": 43, "S 3p": 10, "H 1s": 3, "the rest": 2}, "shares_of_the_lowest_empty_state_percent": {"C 2p": 62, "S 3p": 15, "N 2p": 15, "H 1s": 2, "the rest": 6}}, "structure": {"cell": {"a": 6.749, "b": 8.091, "c": 13.707, "alpha": 89.09, "beta": 84.86, "gamma": 70.16}, "sites": [["C", "2i", 0.0039, 0.2445, 0.086], ["C", "2i", 0.0646, 0.2615, 0.9889], ["C", "2i", 0.0951, 0.1851, 0.2588], ["C", "2i", 0.1382, 0.1741, 0.7399], ["C", "2i", 0.1499, 0.2075, 0.1573], ["C", "2i", 0.184, 0.3234, 0.7886], ["C", "2i", 0.2771, 0.2437, 0.957], ["C", "2i", 0.2646, 0.3679, 0.4689], ["C", "2i", 0.3036, 0.7896, 0.5566], ["C", "2i", 0.3612, 0.1857, 0.1255], ["C", "2i", 0.4239, 0.2037, 0.0289], ["C", "2i", 0.4191, 0.5705, 0.1548], ["C", "2i", 0.4484, 0.7457, 0.1713], ["H", "2i", -0.0159, 0.9133, 0.578], ["H", "2i", 0.04, 0.42, 0.8231], ["H", "2i", 0.0523, 0.7124, 0.0636], ["H", "2i", 0.0209, 0.2242, 0.6868], ["H", "2i", 0.0778, 0.0981, 0.794], ["H", "2i", 0.1593, 0.742, 0.8917], ["H", "2i", 0.1276, 0.443, 0.4309], ["H", "2i", 0.2268, 0.1354, 0.3048], ["H", "2i", 0.2496, 0.3948, 0.7337], ["H", "2i", 0.2821, 0.0846, 0.7009], ["H", "2i", 0.253, 0.2414, 0.4915], ["H", "2i", 0.2774, 0.4422, 0.5322], ["H", "2i", 0.2676, 0.5695, 0.1895], ["H", "2i", 0.3343, 0.8524, 0.1349], ["H", "2i", 0.4777, 0.1551, 0.1789], ["H", "2i", 0.4574, 0.5354, 0.8131], ["H", "2i", 0.4222, 0.7796, 0.2493], ["H", "2i", 0.4262, 0.5408, 0.077], ["H", "2i", 0.4115, 0.8143, 0.9916], ["N", "2i", 0.098, 0.7819, 0.7037], ["N", "2i", 0.1151, 0.8274, 0.6078], ["N", "2i", 0.3375, 0.2613, 0.8611], ["S", "2i", 0.3264, 0.8581, 0.4415], ["S", "2i", 0.4859, 0.3382, 0.3795]], "relaxed_in": "r²SCAN+rVV10", "starting_structure": "a measured one from the Crystallography Open Database"}, "ground_state": {"method": "r²SCAN+rVV10", "program": "our DFT code", "energy_above_hull_meV_per_atom": 178, "magnetic_order": "none"}, "notes_on_the_results": {"notes": ["What a shell has below the lowest energy that is counted, as in the 2s bands of N, O and F, is left out, so its count can be short. That limit may run through a band here, so the marks and centres of N 2p may depend on it.", "The remaining notes are on the crystal's structure and ground state.", "Its volume ends 7% smaller than in the measured structure from which it began. The calculation leaves out thermal and zero-point expansion."]}, "run_times": {"this_property": ["Our DFT code, r²SCAN+rVV10 single point with density of states (74 atoms, 48 k-points, 288-point k-mesh for the density of states): 4.3 min on 16 vCPUs (Intel Xeon)."]}}